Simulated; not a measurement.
{"material": "amorphous AlTaO₄ on monolayer WS₂", "family": "amorphous insulators on monolayer channels", "design": {"channel": "WS2", "host": "Ta", "guest": "Al", "share": 0.5, "nitrogen": 0}, "what": "one periodic stack of amorphous AlTaO₄ and monolayer WS₂, with two interfaces", "formula": "Al20Ta20W12H8O84S24", "method": "A stack is periodic, with one perfect trigonal prismatic sheet of 12 formula units between the two faces of a film of the insulator. The film was melted and quenched alone by the learned potential PET-MAD, with every mass set to 25 u, and four hydrogens on each face, which extra anions balance (two H₂O in an oxide). Restraints kept it within 21 Å, the anions apart, and each hydrogen on an anion near its face. That potential, with D3's dispersion, laid the sheet on the film and set the stack's height. Then r²SCAN+rVV10 relaxed its atoms for up to about eight steps at Γ, and r²SCAN at one other k-point lined up the sheet and the film's middle by the potentials at their atoms. The insulator's edges are medians over 6 cells of the glass alone, which PET-MAD quenched and r²SCAN relaxed. They are from PBE0 with 1/ε∞ of exact exchange, in one snapshot of PET-MAD's zero-point and 300 K vibrations. The sheet is cut from the 2H crystal, as r²SCAN+rVV10 relaxes that. Its edges are the free sheet's in HSE06, each moved as spin–orbit coupling moves r²SCAN's. The code is our DFT code, but for the crystal, the spin–orbit shifts and the glass's ε∞, which are VASP's.", "check_against_measurements": {"summary": "This method failed its check, against 20 barriers for holes by photoemission on MoS₂ and WS₂ of one or more layers. A change of insulator was 1.31 eV off (root mean square), where 0.5 was allowed and predicting no change gives 1.28. The values were 1.0 eV off, and the worst, one each of TiO₂ and ZnO, 2.5 eV. Three changes of channel on silica were 0.95 eV off, against 0.57. Six conduction edges by internal photoemission were from 0.4 eV too low to 1.4 eV too high. These figures are from before hydrogen was tethered to the anions in the melt. The channel's gap, which the barrier for electrons subtracts, is unchecked, as are the density, the permittivity and the bonds.", "properties": {}}, "caveats": ["The barriers rest on the dipoles of the film's faces, which the potential and the assumed amount of hydrogen set, and the standard errors leave that out. The potential feels no long-range field, and nothing keeps a film unpolarised. So a stack's barriers are for the film's middle, between faces whose own can differ by 2 eV. An insulator that is grown on a sheet may meet it quite differently, and its screening of the sheet's gap isn't included.", "A stack has a gap if r²SCAN gives it over 0.3 eV at its one k-point. The others are averaged in, and the mean is unsound if they are the majority.", "By our own rule, a cell is partly crystallised if its cations' strongest Bragg peak is over half a perfect crystal's. Glassy ones have 0.15 to 0.4 of it, and some lie between.", "The hybrid's gaps of these glasses can miss those of real films by about 2 eV either way. Silica's is 9.9 eV against a measured 8.9 (Afanas'ev and Stesmans, 2000).", "The quick quench leaves defects in some films, such as molecules of water, or silicon with under four anions."], "against_photoemission": "This very pair wasn't compared. In the check's Al₂O₃ on monolayer WS₂, the barrier for holes is 0.32 eV above one group's measured value. This design may miss by another amount.", "this_stack": {"electron_barrier_ev": 0.644, "hole_barrier_ev": 3.628, "r2scan_gap_at_one_k_point_ev": 1.639}, "mean_of_all_stacks": {"electron_barrier_ev": 1.162, "hole_barrier_ev": 3.11, "percent_with_a_gap": 100.0}, "partly_crystallised": false, "strongest_bragg_peak_of_the_cations": 0.224, "closest_pair_across_without_hydrogen": {"atoms": "S–O", "angstrom": 2.87}, "hydrogens_on_no_anion": 0, "oxygens_with_two_or_more_hydrogens": 1, "quench_ps": 14.4, "structure_from_learned_potential": {"lattice_angstrom": [[10.97, 0.0, 0.0], [-5.485, 9.5, 0.0], [0.0, 0.0, 26.362]], "sites_fractional": [["W", 0.1901, 0.6795, 0.0538], ["S", 0.856, 0.3451, 0.9951], ["S", 0.8571, 0.3469, 0.1131], ["W", 0.3574, 0.0129, 0.0556], ["S", 0.0232, 0.6806, 0.9948], ["S", 0.0242, 0.6811, 0.1121], ["W", 0.1902, 0.1793, 0.0547], ["S", 0.8569, 0.8465, 0.995], ["S", 0.8562, 0.8457, 0.1135], ["W", 0.3561, 0.5126, 0.0541], ["S", 0.0232, 0.1784, 0.9953], ["S", 0.0225, 0.1792, 0.1134], ["W", 0.5228, 0.846, 0.0546], ["S", 0.189, 0.5122, 0.9947], ["S", 0.1888, 0.5129, 0.1131], ["W", 0.5231, 0.3465, 0.0545], ["S", 0.1925, 0.0133, 0.9966], ["S", 0.1886, 0.0125, 0.1143], ["W", 0.6893, 0.6792, 0.0542], ["S", 0.3556, 0.3451, 0.9951], ["S", 0.3562, 0.3468, 0.1137], ["W", 0.8557, 0.0121, 0.0543], ["S", 0.5228, 0.6799, 0.9949], ["S", 0.5228, 0.6791, 0.1136], ["W", 0.6891, 0.1789, 0.0548], ["S", 0.3569, 0.8474, 0.9955], ["S", 0.3553, 0.8443, 0.1141], ["W", 0.8562, 0.5129, 0.0539], ["S", 0.5226, 0.1789, 0.9957], ["S", 0.5241, 0.1811, 0.1143], ["W", 0.0234, 0.847, 0.0541], ["S", 0.6895, 0.5125, 0.9948], ["S", 0.691, 0.5139, 0.1135], ["W", 0.023, 0.3458, 0.0541], ["S", 0.6894, 0.0128, 0.9954], ["S", 0.69, 0.0124, 0.1139], ["O", 0.8103, 0.7547, 0.3549], ["O", 0.3766, 0.1095, 0.5469], ["O", 0.0713, 0.5597, 0.6989], ["Al", 0.9543, 0.7774, 0.7744], ["O", 0.3904, 0.8469, 0.6573], ["Al", 0.6576, 0.9586, 0.7622], ["O", 0.0488, 0.4632, 0.7858], ["O", 0.029, 0.2823, 0.7042], ["O", 0.6844, 0.7403, 0.251], ["Al", 0.2141, 0.3306, 0.8229], ["O", 0.2683, 0.9385, 0.4702], ["O", 0.1071, 0.0234, 0.9016], ["O", 0.3793, 0.9064, 0.3186], ["O", 0.8389, 0.0569, 0.7489], ["O", 0.4513, 0.252, 0.7251], ["O", 0.1443, 0.1563, 0.5111], ["Ta", 0.2251, 0.4853, 0.3055], ["O", 0.8338, 0.2433, 0.3104], ["Ta", 0.4842, 0.4934, 0.4435], ["Ta", 0.785, 0.5608, 0.369], ["Al", 0.9993, 0.0588, 0.462], ["Ta", 0.4481, 0.0139, 0.5012], ["Al", 0.7559, 0.5043, 0.6043], ["O", 0.8566, 0.3996, 0.4919], ["Ta", 0.0267, 0.5397, 0.5364], ["O", 0.3447, 0.2823, 0.8251], ["O", 0.5682, 0.799, 0.733], ["Ta", 0.3362, 0.1497, 0.7793], ["O", 0.6328, 0.0555, 0.4628], ["O", 0.6521, 0.3305, 0.5733], ["Ta", 0.4136, 0.7727, 0.3475], ["Ta", 0.8144, 0.763, 0.5256], ["O", 0.1112, 0.7828, 0.2802], ["O", 0.8242, 0.361, 0.7327], ["O", 0.6332, 0.0674, 0.7185], ["Al", 0.9993, 0.6039, 0.2648], ["O", 0.36, 0.9735, 0.7459], ["O", 0.5537, 0.2232, 0.4775], ["O", 0.9408, 0.8742, 0.5814], ["O", 0.0806, 0.4954, 0.2717], ["O", 0.2762, 0.7708, 0.8702], ["Ta", 0.9959, 0.8464, 0.6486], ["O", 0.4176, 0.8352, 0.5158], ["O", 0.5097, 0.6187, 0.8161], ["Al", 0.9919, 0.0486, 0.7656], ["O", 0.9005, 0.122, 0.5049], ["O", 0.0803, 0.1346, 0.4016], ["O", 0.5616, 0.9537, 0.8164], ["O", 0.8342, 0.0011, 0.3137], ["O", 0.3857, 0.6551, 0.2848], ["O", 0.8597, 0.2291, 0.4076], ["Al", 0.9574, 0.5404, 0.7522], ["O", 0.5055, 0.132, 0.6451], ["Al", 0.3363, 0.7099, 0.4676], ["O", 0.6021, 0.7955, 0.3578], ["O", 0.3992, 0.8187, 0.4141], ["O", 0.9777, 0.8875, 0.4723], ["O", 0.1922, 0.6342, 0.5834], ["Al", 0.7297, 0.8009, 0.4059], ["O", 0.1663, 0.0941, 0.7508], ["O", 0.3345, 0.0296, 0.8349], ["O", 0.3958, 0.5933, 0.4577], ["O", 0.0035, 0.5374, 0.8867], ["O", 0.3368, 0.3399, 0.4099], ["O", 0.857, 0.5392, 0.3094], ["O", 0.7154, 0.8596, 0.5305], ["Al", 0.5118, 0.2913, 0.5337], ["O", 0.6165, 0.0641, 0.5552], ["Ta", 0.2112, 0.9369, 0.3238], ["O", 0.691, 0.6846, 0.4577], ["O", 0.8308, 0.6052, 0.7506], ["O", 0.8223, 0.6667, 0.6496], ["Al", 0.4651, 0.0027, 0.6917], ["O", 0.7995, 0.2123, 0.635], ["Al", 0.1432, 0.4514, 0.7275], ["Al", 0.7116, 0.564, 0.7011], ["O", 0.155, 0.6569, 0.4741], ["Ta", 0.2247, 0.6796, 0.6516], ["O", 0.2473, 0.586, 0.3653], ["Ta", 0.8363, 0.2168, 0.7039], ["Ta", 0.9211, 0.1362, 0.3632], ["O", 0.8314, 0.0046, 0.8934], ["O", 0.1683, 0.034, 0.6369], ["Ta", 0.155, 0.585, 0.8417], ["Ta", 0.2506, 0.225, 0.3503], ["O", 0.9271, 0.6322, 0.4168], ["Al", 0.052, 0.2434, 0.5378], ["O", 0.9723, 0.6902, 0.5164], ["Ta", 0.3703, 0.8837, 0.8117], ["O", 0.6587, 0.4201, 0.6607], ["O", 0.3008, 0.5743, 0.6883], ["O", 0.1139, 0.776, 0.6513], ["O", 0.7163, 0.3649, 0.3922], ["O", 0.5537, 0.5506, 0.7169], ["O", 0.133, 0.86, 0.3849], ["Ta", 0.7378, 0.2696, 0.4466], ["Al", 0.7158, 0.0134, 0.5148], ["O", 0.0627, 0.7071, 0.791], ["O", 0.1283, 0.0496, 0.3093], ["Al", 0.7352, 0.8188, 0.3079], ["O", 0.3583, 0.1365, 0.3496], ["Ta", 0.2222, 0.1537, 0.5827], ["Ta", 0.0815, 0.7859, 0.4549], ["O", 0.8345, 0.9792, 0.4193], ["O", 0.5941, 0.5178, 0.3822], ["O", 0.1061, 0.2264, 0.5981], ["O", 0.9248, 0.5723, 0.2058], ["O", 0.4789, 0.4121, 0.505], ["O", 0.3095, 0.6949, 0.7834], ["O", 0.2641, 0.4256, 0.7648], ["Ta", 0.4448, 0.6113, 0.7488], ["Al", 0.4875, 0.2797, 0.6609], ["O", 0.9363, 0.9015, 0.8107], ["Al", 0.9786, 0.0215, 0.8644], ["O", 0.2202, 0.4658, 0.8627], ["O", 0.915, 0.5066, 0.5926], ["O", 0.7127, 0.598, 0.5595], ["O", 0.3262, 0.3769, 0.3027], ["O", 0.0869, 0.2879, 0.3328], ["O", 0.0499, 0.1706, 0.8212], ["O", 0.0856, 0.409, 0.5256], ["O", 0.3935, 0.2988, 0.6084], ["Al", 0.6501, 0.1847, 0.6029], ["O", 0.9589, 0.8802, 0.7165], ["H", 0.5879, 0.6709, 0.2449], ["H", 0.9103, 0.318, 0.2908], ["H", 0.8918, 0.4814, 0.1908], ["H", 0.7908, 0.2901, 0.3279], ["H", 0.7562, 0.9163, 0.9051], ["H", 0.4576, 0.6003, 0.8472], ["H", 0.984, 0.6002, 0.9061], ["H", 0.189, 0.0274, 0.8865]]}, "structure_after_r2scan": {"lattice_angstrom": [[10.97, 0.0, 0.0], [-5.485, 9.5, 0.0], [0.0, 0.0, 26.362]], "sites_fractional": [["W", 0.1995, 0.7071, 0.0506], ["S", 0.8648, 0.3718, 0.9919], ["S", 0.8658, 0.3726, 0.1101], ["W", 0.3665, 0.0399, 0.0516], ["S", 0.0324, 0.7071, 0.9909], ["S", 0.0339, 0.7089, 0.1094], ["W", 0.1996, 0.2064, 0.0509], ["S", 0.8634, 0.8718, 0.9921], ["S", 0.8665, 0.8731, 0.1109], ["W", 0.3656, 0.5395, 0.051], ["S", 0.0324, 0.2057, 0.9913], ["S", 0.033, 0.2065, 0.1105], ["W", 0.5324, 0.8726, 0.0514], ["S", 0.1991, 0.5399, 0.9915], ["S", 0.1988, 0.5402, 0.1104], ["W", 0.5328, 0.3731, 0.0513], ["S", 0.2018, 0.0406, 0.9919], ["S", 0.1987, 0.0396, 0.1106], ["W", 0.6987, 0.7059, 0.0517], ["S", 0.3663, 0.3732, 0.9914], ["S", 0.3657, 0.3731, 0.1106], ["W", 0.8657, 0.0394, 0.0513], ["S", 0.5327, 0.7062, 0.9917], ["S", 0.5316, 0.7055, 0.111], ["W", 0.6984, 0.2056, 0.0513], ["S", 0.3672, 0.8742, 0.9916], ["S", 0.3653, 0.8721, 0.1108], ["W", 0.8662, 0.5403, 0.051], ["S", 0.5324, 0.2062, 0.9917], ["S", 0.5327, 0.2068, 0.111], ["W", 0.0327, 0.8741, 0.0504], ["S", 0.699, 0.54, 0.9917], ["S", 0.6999, 0.5395, 0.111], ["W", 0.0327, 0.3728, 0.0509], ["S", 0.6987, 0.0391, 0.9918], ["S", 0.6991, 0.0392, 0.1109], ["O", 0.8042, 0.7405, 0.3538], ["O", 0.3939, 0.1187, 0.5436], ["O", 0.0703, 0.5424, 0.7009], ["Al", 0.9705, 0.803, 0.7644], ["O", 0.391, 0.8357, 0.665], ["Al", 0.6442, 0.9637, 0.7857], ["O", 0.047, 0.4685, 0.7914], ["O", 0.0155, 0.2599, 0.7215], ["O", 0.6835, 0.7326, 0.2497], ["Al", 0.2239, 0.3266, 0.8315], ["O", 0.2706, 0.9353, 0.4717], ["O", 0.0325, 0.9733, 0.9022], ["O", 0.3831, 0.9018, 0.3188], ["O", 0.8207, 0.0662, 0.7629], ["O", 0.454, 0.2498, 0.7288], ["O", 0.1492, 0.1542, 0.5088], ["Ta", 0.2239, 0.4777, 0.3051], ["O", 0.8239, 0.2263, 0.3172], ["Ta", 0.4834, 0.4836, 0.4427], ["Ta", 0.7871, 0.5516, 0.3693], ["Al", 0.0015, 0.0488, 0.462], ["Ta", 0.4547, 0.0125, 0.4991], ["Al", 0.7574, 0.4935, 0.6053], ["O", 0.864, 0.4004, 0.4924], ["Ta", 0.0349, 0.5338, 0.5392], ["O", 0.3471, 0.2712, 0.8287], ["O", 0.5664, 0.8044, 0.753], ["Ta", 0.3177, 0.1417, 0.7777], ["O", 0.6387, 0.0493, 0.4623], ["O", 0.6549, 0.3189, 0.5758], ["Ta", 0.4134, 0.7655, 0.3472], ["Ta", 0.8082, 0.7487, 0.5237], ["O", 0.1126, 0.7734, 0.2835], ["O", 0.8225, 0.3677, 0.7392], ["O", 0.6197, 0.0673, 0.7314], ["Al", 0.0001, 0.5969, 0.2647], ["O", 0.3375, 0.9708, 0.7447], ["O", 0.5674, 0.2236, 0.4738], ["O", 0.916, 0.8598, 0.5792], ["O", 0.0788, 0.4871, 0.2724], ["O", 0.2399, 0.7527, 0.8737], ["Ta", 0.9986, 0.8309, 0.6408], ["O", 0.4229, 0.8343, 0.5154], ["O", 0.5107, 0.5954, 0.8214], ["Al", 0.0008, 0.1065, 0.7639], ["O", 0.8985, 0.1027, 0.5071], ["O", 0.0828, 0.1208, 0.4008], ["O", 0.5047, 0.9545, 0.8223], ["O", 0.8358, 0.9901, 0.3141], ["O", 0.3841, 0.6487, 0.285], ["O", 0.8806, 0.2236, 0.4127], ["Al", 0.9669, 0.5521, 0.754], ["O", 0.5036, 0.1212, 0.6483], ["Al", 0.3417, 0.7068, 0.4676], ["O", 0.601, 0.7857, 0.3575], ["O", 0.3995, 0.815, 0.4139], ["O", 0.9756, 0.8757, 0.4731], ["O", 0.2004, 0.6216, 0.5856], ["Al", 0.7293, 0.7921, 0.4049], ["O", 0.164, 0.1226, 0.7447], ["O", 0.2579, 0.996, 0.831], ["O", 0.4054, 0.5938, 0.4571], ["O", 0.9908, 0.5122, 0.8868], ["O", 0.3284, 0.338, 0.4096], ["O", 0.8583, 0.5319, 0.3096], ["O", 0.6986, 0.8358, 0.525], ["Al", 0.5348, 0.2954, 0.5293], ["O", 0.6228, 0.0595, 0.5555], ["Ta", 0.2136, 0.9303, 0.3249], ["O", 0.6914, 0.6682, 0.4538], ["O", 0.8439, 0.6208, 0.7486], ["O", 0.8233, 0.6537, 0.6464], ["Al", 0.4601, 0.996, 0.6976], ["O", 0.7889, 0.1989, 0.6445], ["Al", 0.1415, 0.4429, 0.7352], ["Al", 0.7145, 0.5646, 0.7013], ["O", 0.1599, 0.6505, 0.4753], ["Ta", 0.2279, 0.6668, 0.6549], ["O", 0.2475, 0.5794, 0.3652], ["Ta", 0.8157, 0.2101, 0.7147], ["Ta", 0.9251, 0.1255, 0.3636], ["O", 0.7691, 0.9686, 0.8614], ["O", 0.1746, 0.0001, 0.6169], ["Ta", 0.1581, 0.5638, 0.8499], ["Ta", 0.2543, 0.22, 0.3496], ["O", 0.928, 0.6277, 0.4184], ["Al", 0.0496, 0.2287, 0.539], ["O", 0.9827, 0.6874, 0.52], ["Ta", 0.3115, 0.8614, 0.8116], ["O", 0.6587, 0.4148, 0.6628], ["O", 0.302, 0.5645, 0.6958], ["O", 0.1125, 0.7546, 0.6515], ["O", 0.7376, 0.3563, 0.3902], ["O", 0.5643, 0.5678, 0.718], ["O", 0.138, 0.8558, 0.3869], ["Ta", 0.7542, 0.266, 0.4468], ["Al", 0.7125, 0.9983, 0.5149], ["O", 0.0854, 0.7371, 0.7804], ["O", 0.1317, 0.0429, 0.3094], ["Al", 0.7332, 0.8085, 0.3066], ["O", 0.3616, 0.132, 0.351], ["Ta", 0.238, 0.1569, 0.5786], ["Ta", 0.0842, 0.7776, 0.4566], ["O", 0.8368, 0.9687, 0.4192], ["O", 0.5914, 0.4878, 0.3827], ["O", 0.1089, 0.2121, 0.5983], ["O", 0.9305, 0.5757, 0.2059], ["O", 0.4748, 0.3998, 0.5043], ["O", 0.3003, 0.679, 0.7908], ["O", 0.2635, 0.4231, 0.7736], ["Ta", 0.4489, 0.6119, 0.7563], ["Al", 0.4889, 0.272, 0.6649], ["O", 0.9454, 0.9265, 0.7967], ["Al", 0.945, 0.0063, 0.8556], ["O", 0.2315, 0.4547, 0.8742], ["O", 0.9168, 0.4935, 0.5935], ["O", 0.7134, 0.5774, 0.5554], ["O", 0.3277, 0.3705, 0.302], ["O", 0.0886, 0.2784, 0.3327], ["O", 0.0512, 0.181, 0.8273], ["O", 0.0813, 0.3943, 0.5274], ["O", 0.3918, 0.292, 0.6152], ["Al", 0.6479, 0.171, 0.6062], ["O", 0.9756, 0.8852, 0.7035], ["H", 0.5887, 0.6703, 0.2392], ["H", 0.8809, 0.2806, 0.2886], ["H", 0.9028, 0.4916, 0.1867], ["H", 0.8015, 0.2894, 0.336], ["H", 0.7247, 0.935, 0.894], ["H", 0.4722, 0.5647, 0.8548], ["H", 0.9763, 0.5748, 0.9084], ["H", 0.1186, 0.9796, 0.89]]}, "definitions": "The barrier for holes is the channel's valence edge less the insulator's, and that for electrons is the insulator's conduction edge less the channel's. By our own rule, the glass's valence edge passes over one filled level for every 20 anions, which in oxides usually puts it 0.2 to 0.7 eV under the highest, and with nitrogen can put it further. Its conduction edge passes over up to as many empty levels that are spread over fewer than ten atoms.", "run_times": ["r²SCAN and HSE06 on the channel in our DFT code, 2 runs (3 to 12 atoms): 22 to 28 s each on 16 vCPUs (AMD EPYC, Intel Xeon).", "melt, quench and vibrations of the glass with PET-MAD, 6 runs (108 atoms): 1,697 to 1,790 s each on 4 vCPUs (AMD EPYC).", "r²SCAN relaxation of the glass in our DFT code, 6 runs (108 atoms): 125 to 575 s each on 16 vCPUs (AMD EPYC).", "levels of the glass in our DFT code, once with HSE06 and twice with dielectric-dependent PBE0, 6 runs (108 atoms): 189 to 618 s each on 16 vCPUs (AMD EPYC, Intel Xeon).", "melt and quench of the film with PET-MAD, 16 runs (132 atoms): 754 to 1,590 s each on 4 vCPUs (Intel Xeon).", "relaxation of the sheet on the film with PET-MAD and D3, 16 runs (168 atoms): 321 to 772 s each on 4 vCPUs (AMD EPYC).", "r²SCAN+rVV10 relaxation of the stack in our DFT code, 16 runs (168 atoms): 78 to 304 s each on 16 vCPUs (AMD EPYC, Intel Xeon)."]}